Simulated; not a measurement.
{"material": "amorphous SiO₂/largely crystalline HfO₂ with an oxide layer of 75% Sc and 25% Zr", "family": "dipole layers between amorphous silica and largely crystalline hafnia", "design": {"dopant": "Sc", "codopant": "Zr", "share": 25}, "added_cations_1e14_per_cm2": {"Sc": 5.44, "Zr": 1.81}, "method": "Learned potentials made this structure. NEP89 quenched the two films, and PET-MAD relaxed them, and then, with every mass set to 25 u, melted the middle of the stack at 5000 K, held it at 3200 K for 4.5 ps, cooled it to 1400 K in 9 ps and then to 100 K, and relaxed it. r²SCAN at 500 eV (PAW, Γ point, dipole correction) then relaxed it for up to 12 steps, towards 0.12 eV/Å. Atoms tagged 0 stayed where the potentials put them, and those tagged 2 moved as one body. The undoped stacks' and crystalline oxides' values were calculated beforehand in the DFT code, with the same PAW files. A threshold shift is the vacuum step of a blank, which is the same stack with a layer of HfO₂, less this stack's.", "check_against_measurements": "This method missed its check: for six elements, differences between mean shifts were 0.32 V off, where 0.25 was allowed and predicting no change gives 0.44. That supports a large change's direction, and not its size. The other quantities are unchecked. Measured with Sc alone, in other stacks: −0.05 V for a whole film of its oxide, with fixed charge taken out (Adachi et al., ECS Transactions 11(4), 157, 2007). No measured shift was compared for Zr.", "limits": "There is no silicon channel, gate metal or fixed charge, and the layer was put at the interface by hand. The potentials have no explicit long-range electrostatics. PET-MAD's energies favour large dipoles more than r²SCAN's do, so it probably exaggerates differences between layers. The slab's free faces can set its gap. The melt's height is fixed by an assumed volume for each oxide, which the added thickness mostly repeats.", "note": "This is one small glass. Its step scatters from glass to glass by 0.6 to 1.2 V, depending on the layer, so only the mean of many is a prediction. A state's shares are as the DFT code divides it among the atoms, and another division would give other shares.", "zero_of_the_shifts": "The blank only adds HfO₂ to HfO₂, which should shift nothing, yet its vacuum step lies 0.26 ± 0.05 V from that of the stack with no layer, for an unknown cause. So the zero of these shifts is unsure by about that much, and those from the blank were mostly more negative than the measured ones. This layer's mean shift is negative from the blank and positive from the stack with no layer, so the calculation doesn't show which way it moves a threshold.", "threshold_shift_of_all_cells_V": {"mean": -0.124, "standard_error": 0.065, "cells": 127, "mean_from_the_stack_with_no_layer": 0.14}, "r2SCAN": {"vacuum_step_hafnia_less_silica_eV": -1.911, "slab_gap_eV": 3.948, "highest_filled_state_shares": {"Si": 0.03, "O": 0.95, "Hf": 0.0, "Zr": 0.0, "Sc": 0.01}, "lowest_empty_state_shares": {"Si": 0.01, "O": 0.39, "Hf": 0.6, "Zr": 0.0, "Sc": 0.01}, "threshold_shift_V": -0.002, "largest_force_left_eV_per_angstrom": 0.088, "dopants": {"Sc": {"effective_coordination_number": 4.33, "oxygen_bond_angstrom": 2.051, "share_of_its_oxygens_on_Si": 0.52, "share_of_its_oxygens_on_Hf": 0.52}, "Zr": {"effective_coordination_number": 4.6, "oxygen_bond_angstrom": 2.036, "share_of_its_oxygens_on_Si": 0.33, "share_of_its_oxygens_on_Hf": 0.67}}, "Si_O_Si_bridges": 39, "oxygens_on_one_Si": 18, "O_O_bonds": 0}, "structure_from_the_learned_potentials": {"cell_angstrom": [10.5, 10.5, 29.0], "elements": "Si Si O O O O Si Si O Si Si Si O O Si O O O O O Si Si Si O Si Si O O Si Si O Si O O O O O Si Si O O O O O O O O O O O Si O Si O O O Si O O O Si O O O O O O O O Si Si O O O O O O O O Hf Hf O Hf Hf O O Hf O O Hf Hf O O O Hf O O O O O O O Hf O O Hf Hf Hf Hf O O Hf Hf O O O Hf Hf O O O O O O Hf O O Hf Hf O O O O Hf O O Hf O O O Hf O Hf O Zr O Sc O O O O O O Sc O Sc Sc O O Sc O O Zr Sc O", "tags": "010100010111011111010101011000001110111100011011101101011010000110011010122222112222222112211212121211111112222112212221112122121212211111221111111111111111111111111", "positions_angstrom": [[0.085, 1.847, 6.35], [1.336, 8.504, 9.462], [5.733, 1.923, 9.012], [1.5, 4.824, 10.393], [9.48, 2.924, 5.719], [9.494, 8.159, 6.29], [8.336, 3.964, 6.346], [2.916, 9.03, 14.459], [6.788, 7.422, 6.06], [2.957, 4.288, 10.893], [6.959, 1.164, 9.733], [1.996, 4.05, 20.042], [6.843, 3.628, 5.771], [5.55, 6.39, 12.776], [5.401, 9.431, 10.543], [2.791, 3.687, 12.395], [4.794, 8.176, 9.683], [9.817, 7.984, 13.107], [8.656, 5.58, 6.241], [6.005, 8.774, 11.911], [0.212, 9.227, 6.641], [10.384, 4.835, 10.685], [4.4, 2.756, 8.617], [9.859, 3.248, 10.298], [8.275, 7.118, 6.722], [8.147, 6.612, 9.813], [2.092, 9.678, 10.207], [4.267, 8.167, 5.278], [3.259, 9.254, 6.029], [3.869, 7.798, 8.397], [1.657, 8.867, 5.918], [5.261, 3.991, 6.032], [7.923, 9.605, 15.283], [6.811, 5.813, 10.38], [5.695, 8.442, 14.507], [4.216, 2.88, 5.407], [4.408, 0.073, 11.063], [1.775, 2.717, 13.21], [5.689, 5.378, 11.499], [3.503, 3.151, 9.881], [1.594, 2.156, 5.801], [10.28, 0.24, 6.154], [2.362, 7.375, 8.825], [0.214, 3.185, 13.229], [3.627, 8.448, 13.054], [8.092, 7.309, 8.342], [8.4, 1.408, 9.064], [1.55, 1.391, 12.264], [7.284, 1.724, 11.228], [3.715, 9.208, 7.599], [6.734, 2.507, 12.551], [8.366, 7.795, 10.886], [5.203, 6.975, 5.958], [4.174, 5.374, 10.877], [8.313, 3.641, 7.926], [9.661, 10.087, 11.626], [9.679, 8.47, 11.538], [0.012, 2.103, 7.951], [9.445, 5.636, 9.624], [4.516, 6.73, 7.397], [3.172, 1.799, 6.078], [5.078, 5.465, 5.332], [3.427, 1.845, 7.689], [0.391, 7.859, 10.619], [5.834, 1.459, 13.368], [3.462, 0.288, 5.521], [4.916, 3.97, 7.644], [10.192, 7.479, 15.669], [6.633, 10.089, 9.719], [9.313, 2.744, 8.82], [5.242, 7.946, 13.044], [0.502, 9.185, 8.259], [5.564, 9.776, 16.823], [4.394, 4.285, 21.909], [1.918, 2.529, 23.666], [4.727, 6.034, 23.72], [9.977, 2.527, 23.721], [1.918, 6.032, 23.667], [8.129, 2.731, 13.336], [6.834, 8.139, 16.208], [3.284, 9.531, 22.193], [7.167, 9.533, 23.665], [5.872, 7.78, 23.295], [0.62, 4.276, 23.296], [4.394, 0.782, 21.91], [1.867, 7.782, 21.708], [0.62, 7.778, 23.295], [3.672, 10.458, 14.816], [0.208, 9.887, 16.483], [0.623, 0.777, 23.296], [8.535, 9.53, 22.193], [5.559, 1.999, 16.02], [5.805, 6.058, 19.938], [9.647, 0.779, 21.908], [4.278, 9.132, 18.282], [7.117, 7.778, 21.708], [3.281, 9.779, 20.024], [1.918, 9.53, 23.666], [2.863, 8.034, 15.678], [7.168, 6.033, 23.668], [3.562, 4.554, 17.066], [5.677, 7.42, 17.862], [7.244, 4.49, 19.609], [8.254, 8.069, 17.837], [5.269, 1.477, 18.927], [9.597, 9.67, 18.309], [9.216, 5.924, 16.818], [3.283, 6.034, 22.194], [5.87, 0.78, 23.296], [4.726, 9.53, 23.72], [7.165, 2.53, 23.665], [4.383, 5.835, 18.437], [9.862, 9.402, 14.64], [9.978, 6.028, 23.718], [1.867, 4.281, 21.71], [0.452, 8.383, 18.737], [8.534, 2.528, 22.194], [8.534, 6.028, 22.193], [4.724, 2.534, 23.722], [8.315, 0.913, 18.08], [0.64, 3.651, 19.329], [1.473, 9.556, 13.95], [9.644, 4.276, 21.91], [5.885, 9.408, 19.592], [3.284, 2.533, 22.193], [7.117, 0.78, 21.709], [8.123, 2.588, 20.028], [5.869, 4.282, 23.297], [9.682, 2.528, 18.409], [7.114, 4.282, 21.71], [5.746, 4.158, 18.316], [1.867, 0.783, 21.708], [9.645, 7.779, 21.906], [7.05, 7.718, 19.579], [9.714, 4.757, 15.313], [2.611, 10.112, 17.598], [6.945, 0.686, 19.59], [0.278, 0.8, 19.044], [4.396, 7.782, 21.907], [9.977, 9.528, 23.72], [2.244, 0.815, 19.331], [8.362, 6.114, 20.019], [4.573, 2.71, 17.502], [8.381, 9.528, 20.04], [5.678, 0.33, 15.005], [2.934, 5.348, 19.827], [9.799, 1.468, 12.185], [0.028, 2.415, 16.594], [0.811, 5.831, 17.313], [2.638, 2.032, 17.568], [2.172, 2.512, 14.786], [6.038, 3.901, 12.086], [7.512, 6.337, 15.913], [0.027, 6.062, 13.896], [2.936, 2.686, 20.082], [9.495, 2.804, 14.778], [2.675, 10.268, 11.872], [1.74, 5.472, 14.55], [10.031, 5.398, 12.115], [1.728, 4.387, 16.074], [3.17, 7.445, 18.23], [9.855, 0.857, 14.145], [1.397, 7.771, 17.113], [1.709, 0.938, 16.124], [8.617, 4.287, 18.002]]}, "structure_after_r2SCAN": {"cell_angstrom": [10.5, 10.5, 29.0], "elements": "Si Si O O O O Si Si O Si Si Si O O Si O O O O O Si Si Si O Si Si O O Si Si O Si O O O O O Si Si O O O O O O O O O O O Si O Si O O O Si O O O Si O O O O O O O O Si Si O O O O O O O O Hf Hf O Hf Hf O O Hf O O Hf Hf O O O Hf O O O O O O O Hf O O Hf Hf Hf Hf O O Hf Hf O O O Hf Hf O O O O O O Hf O O Hf Hf O O O O Hf O O Hf O O O Hf O Hf O Zr O Sc O O O O O O Sc O Sc Sc O O Sc O O Zr Sc O", "tags": "010100010111011111010101011000001110111100011011101101011010000110011010122222112222222112211212121211111112222112212221112122121212211111221111111111111111111111111", "positions_angstrom": [[0.085, 1.847, 6.35], [1.381, 8.549, 9.448], [5.733, 1.923, 9.012], [1.618, 4.851, 10.466], [9.48, 2.924, 5.719], [9.494, 8.159, 6.29], [8.336, 3.964, 6.346], [2.991, 8.925, 14.327], [6.788, 7.422, 6.06], [3.093, 4.322, 10.932], [6.957, 1.146, 9.696], [2.291, 4.204, 20.024], [6.843, 3.628, 5.771], [5.798, 6.403, 12.836], [5.474, 9.392, 10.506], [2.976, 3.712, 12.431], [4.791, 8.152, 9.69], [9.841, 7.85, 13.141], [8.656, 5.58, 6.241], [6.185, 8.729, 11.811], [0.212, 9.227, 6.641], [10.483, 4.84, 10.652], [4.4, 2.756, 8.617], [9.928, 3.28, 10.26], [8.275, 7.118, 6.722], [8.265, 6.628, 9.802], [2.161, 9.77, 10.098], [4.267, 8.167, 5.278], [3.259, 9.254, 6.029], [3.869, 7.798, 8.397], [1.657, 8.867, 5.918], [5.261, 3.991, 6.032], [8.337, 9.584, 15.375], [6.971, 5.807, 10.414], [5.951, 8.62, 14.441], [4.216, 2.88, 5.407], [4.506, 0.013, 11.119], [1.975, 2.754, 13.256], [5.88, 5.377, 11.559], [3.55, 3.174, 9.899], [1.594, 2.156, 5.801], [10.28, 0.24, 6.154], [2.362, 7.375, 8.825], [0.418, 3.24, 13.288], [3.869, 8.38, 13.03], [8.092, 7.309, 8.342], [8.413, 1.412, 9.072], [1.726, 1.416, 12.322], [7.232, 1.652, 11.203], [3.715, 9.208, 7.599], [6.916, 2.476, 12.541], [8.504, 7.842, 10.837], [5.203, 6.975, 5.958], [4.354, 5.359, 10.949], [8.313, 3.641, 7.926], [9.766, 10.038, 11.897], [9.778, 8.432, 11.612], [0.012, 2.103, 7.951], [9.601, 5.702, 9.584], [4.516, 6.73, 7.397], [3.172, 1.799, 6.078], [5.078, 5.465, 5.332], [3.427, 1.845, 7.689], [0.536, 7.934, 10.702], [5.984, 1.517, 13.432], [3.462, 0.288, 5.521], [4.916, 3.97, 7.644], [10.436, 7.506, 15.66], [6.64, 10.069, 9.612], [9.313, 2.744, 8.82], [5.488, 7.974, 13.027], [0.502, 9.185, 8.259], [5.779, 9.909, 16.753], [4.712, 4.441, 21.889], [2.236, 2.685, 23.646], [5.045, 6.19, 23.7], [10.294, 2.683, 23.701], [2.236, 6.188, 23.647], [8.375, 2.565, 13.258], [7.068, 8.289, 16.173], [3.602, 9.687, 22.173], [7.484, 9.689, 23.645], [6.19, 7.936, 23.275], [0.938, 4.432, 23.276], [4.712, 0.938, 21.89], [2.184, 7.938, 21.688], [0.937, 7.934, 23.275], [3.547, 10.45, 14.726], [0.563, 9.898, 16.413], [0.94, 0.933, 23.276], [8.853, 9.686, 22.173], [5.404, 2.092, 15.995], [6.094, 6.21, 19.923], [9.964, 0.935, 21.888], [4.546, 9.303, 18.308], [7.435, 7.934, 21.688], [3.556, 9.936, 20.021], [2.236, 9.686, 23.646], [2.98, 8.022, 15.61], [7.486, 6.189, 23.648], [3.817, 4.727, 17.078], [5.936, 7.605, 17.874], [7.518, 4.633, 19.596], [8.507, 8.191, 17.818], [5.539, 1.558, 18.901], [9.859, 9.779, 18.192], [9.394, 6.012, 16.743], [3.601, 6.19, 22.174], [6.187, 0.936, 23.276], [5.044, 9.686, 23.7], [7.482, 2.686, 23.645], [4.678, 6.002, 18.41], [10.13, 9.38, 14.554], [10.295, 6.184, 23.698], [2.184, 4.437, 21.69], [0.692, 8.501, 18.707], [8.851, 2.684, 22.174], [8.852, 6.184, 22.173], [5.042, 2.69, 23.702], [8.583, 1.053, 18.038], [0.915, 3.756, 19.373], [1.6, 9.282, 13.608], [9.962, 4.432, 21.89], [6.181, 9.557, 19.592], [3.602, 2.689, 22.173], [7.434, 0.936, 21.689], [8.417, 2.72, 20.018], [6.187, 4.438, 23.277], [9.949, 2.661, 18.417], [7.432, 4.438, 21.69], [5.988, 4.277, 18.349], [2.185, 0.939, 21.688], [9.963, 7.935, 21.886], [7.344, 7.866, 19.555], [9.738, 4.807, 15.246], [2.951, 10.348, 17.603], [7.247, 0.82, 19.57], [0.545, 0.906, 18.978], [4.713, 7.938, 21.887], [10.294, 9.684, 23.7], [2.493, 0.973, 19.337], [8.647, 6.253, 20.003], [4.728, 2.86, 17.594], [8.689, 9.682, 19.995], [5.488, 0.43, 14.984], [3.222, 5.505, 19.8], [10.049, 1.452, 12.297], [0.26, 2.567, 16.589], [0.999, 5.84, 17.306], [2.774, 2.263, 17.602], [2.411, 2.553, 14.813], [6.278, 3.922, 12.168], [7.647, 6.444, 15.949], [0.176, 5.99, 13.839], [3.261, 2.854, 20.055], [9.68, 2.826, 14.801], [2.73, 10.235, 11.814], [1.882, 5.432, 14.563], [10.072, 5.348, 12.084], [1.999, 4.398, 16.118], [3.434, 7.609, 18.199], [10.253, 0.907, 14.268], [1.618, 7.761, 17.128], [1.904, 1.039, 16.161], [8.864, 4.391, 18.002]]}, "run_times": ["melt and quench of 2 cells with the learned potential PET-MAD, 64 runs (165 atoms): 1,986 to 4,777 s each on 4 vCPUs (AMD EPYC, Intel Xeon).", "r²SCAN relaxation, 128 runs (165 atoms): 116 to 967 s each on 16 vCPUs (AMD EPYC, Intel Xeon).", "HSE06 single point, 4 runs (165 atoms): 430 to 681 s each on 16 vCPUs (AMD EPYC)."]}